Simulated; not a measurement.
{"material": "amorphous Al₈₃Sc₁₇ oxynitride with 18% N", "family": "amorphous high-κ oxides", "design": {"base": "Al", "second": "Sc", "second_percent": 17, "third": null, "third_percent": 0, "fourth": null, "fourth_percent": 0, "nitrogen": 18}, "nominal_atomic_percent": {"Al": 34.93, "N": 10.42, "O": 47.49, "Sc": 7.15}, "method": "One cell of this glass, which learned potentials quenched from the melt and DFT then relaxed. One cell's values scatter about the glass's. Springs kept the hot anions from pairing. So fast a quench leaves more disorder than a real glass has, and the composition may really crystallise or unmix. VASP then calculated the cells in r²SCAN+rVV10 at one k-point, without spin. A cell counts as relaxed if no force is over 0.15 eV/Å. A learned potential proposes how the ions follow a strain or a field, and directions in which it slides are pinned. That can leave one cell's modulus a fifth too high. The moduli are Voigt's averages, an upper bound. Neighbours are counted within 1.32 times the cation's usual distance to its three nearest anions, and their means are over the cations. The mean bond length averages each kind of bond's median. The formation energy is from the elements' crystals and molecules, whose runs had their own cutoff and k-meshes, with no correction. The electrons' responses are plain r²SCAN's. The spectrum is of independent electrons on a finer mesh, with the empty bands raised by HSE06's shift. Tauc's line is fitted where α is 30,000 to 200,000 per cm, and no gap is given where it ends well below the cells' lowest transitions. The index is at 633 nm, from ε∞ in a finite field, with that spectrum's dispersion.", "check_against_measurements": {"summary": "Against measurements on dense films and bulk glasses of oxides and oxynitrides, this method's mean error, and its root-mean-square error in a change, were: density 1% low and 5% (45 cases); Young's modulus 18% low and 21% (29 cases); index 1% high and 3% (34 cases); dielectric constant κ 3% low and 37% (76 cases); Tauc gap 13% low and 23% (31 cases, and 1 with no value). Over amorphous materials of all sorts, they were 1% high and 2% for 50 bond lengths, and 1% high and 13% for 53 coordination numbers. No formation energy or thermal conductivity was compared.", "properties": {"density": {"bar": "met", "least_change_taken_as_resolved": "12%"}, "Young's modulus": {"bar": "missed, with an error in a change of 21% (23% among films), against a bar of 11% and 64% for predicting no change", "least_change_taken_as_resolved": "26%"}, "refractive index": {"bar": "missed, with an error in a change of 4.1% among films, against a bar of 3.5% and 19% for predicting no change", "least_change_taken_as_resolved": "7%"}, "dielectric constant κ": {"bar": "missed, with an error in a change of 37% (45% among films), against a bar of 15% and 90% for predicting no change", "least_change_taken_as_resolved": "57%"}, "Tauc gap": {"bar": "missed, with an error in a change of 23%, against a bar of 9% and 39% for predicting no change", "least_change_taken_as_resolved": "26%"}, "mean bond length": {"bar": "missed, with an error in a change of 2.7% among films, against a bar of 2% and 22% for predicting no change", "least_change_taken_as_resolved": "4%"}, "mean coordination number": {"bar": "missed, with an error in a change of 13% (15% among films), against a bar of 10% and 69% for predicting no change", "least_change_taken_as_resolved": "17%"}}}, "atoms_in_the_cell": {"Al": 35, "N": 10, "O": 48, "Sc": 7}, "density_g_per_cm3": 3.371, "youngs_modulus_gpa": 180.324, "mean_coordination": 4.833, "mean_bond_length_angstrom": 1.899, "formation_energy_ev_per_atom": -2.962, "bulk_modulus_gpa": 143.924, "shear_modulus_gpa": 69.829, "failures": [], "structure_from_the_learned_potential": {"cubic_cell_side_angstrom": 10.219, "positions_angstrom": {"Al": [[9.161, 7.042, 6.505], [5.119, 1.546, 10.081], [9.622, 7.791, 9.513], [9.513, 4.403, 3.211], [0.045, 0.651, 9.166], [6.848, 5.507, 3.512], [5.431, 3.932, 8.072], [1.807, 7.549, 7.568], [9.319, 2.19, 1.341], [0.489, 3.563, 8.497], [1.875, 2.911, 5.199], [9.464, 1.973, 4.443], [6.898, 8.004, 2.213], [1.984, 8.669, 0.192], [1.424, 7.156, 2.297], [5.414, 9.466, 4.471], [7.023, 0.824, 2.756], [5.202, 3.185, 2.034], [4.036, 6.809, 8.86], [4.074, 1.296, 4.125], [2.793, 2.047, 8.025], [0.021, 5.386, 0.76], [2.183, 1.724, 0.601], [2.874, 4.992, 7.141], [8.307, 9.603, 7.453], [7.781, 2.12, 8.671], [2.965, 8.133, 5.077], [7.92, 3.987, 6.103], [4.943, 4.038, 5.143], [2.932, 4.444, 0.374], [6.62, 1.506, 5.947], [8.168, 5.172, 8.555], [6.43, 8.641, 9.601], [5.996, 5.695, 0.439], [1.009, 0.193, 6.284]], "N": [[5.851, 4.929, 2.081], [3.777, 2.728, 0.763], [0.345, 3.518, 4.406], [7.898, 5.79, 6.813], [2.191, 9.075, 6.515], [6.058, 7.484, 0.733], [1.352, 1.928, 9.134], [6.094, 3.355, 6.4], [8.863, 3.519, 8.133], [8.105, 8.687, 8.987]], "O": [[8.85, 1.445, 9.986], [0.746, 1.632, 1.656], [6.526, 5.033, 9.143], [6.992, 0.242, 4.6], [2.529, 6.947, 3.756], [10.094, 6.944, 5.036], [2.994, 7.809, 1.445], [4.96, 2.871, 3.796], [3.627, 3.591, 8.147], [8.994, 6.045, 9.853], [2.44, 6.571, 6.136], [0.232, 5.81, 2.629], [4.241, 5.659, 10.21], [4.835, 0.723, 5.671], [0.547, 8.648, 2.838], [3.176, 4.16, 5.417], [8.591, 1.75, 2.901], [5.396, 8.152, 3.183], [2.969, 8.387, 8.951], [2.62, 0.012, 1.04], [7.21, 0.78, 7.511], [7.825, 6.975, 3.27], [2.446, 6.108, 8.482], [0.071, 7.386, 7.84], [1.174, 4.391, 10.026], [5.357, 7.998, 8.244], [1.252, 4.177, 7.01], [0.467, 9.325, 9.809], [2.025, 1.654, 6.46], [6.135, 2.578, 9.09], [4.694, 5.635, 7.409], [0.135, 0.41, 4.703], [7.82, 9.463, 2.365], [0.774, 7.143, 0.542], [2.684, 5.106, 1.995], [5.536, 5.671, 4.71], [4.758, 8.303, 5.696], [6.36, 1.973, 1.452], [9.888, 0.26, 7.463], [8.047, 4.469, 4.221], [8.279, 2.271, 5.645], [8.264, 8.524, 6.038], [2.47, 1.852, 3.882], [9.264, 3.954, 1.492], [5.176, 0.429, 2.992], [5.517, 10.03, 0.111], [3.2, 9.576, 3.904], [4.022, 0.946, 8.579]], "Sc": [[4.408, 9.277, 1.666], [1.306, 5.596, 4.746], [1.512, 0.201, 3.021], [9.096, 8.546, 3.976], [4.082, 9.566, 7.406], [6.017, 6.803, 6.497], [4.128, 6.311, 2.423]]}}, "structure_relaxed_by_dft": {"cubic_cell_side_angstrom": 10.22, "positions_angstrom": {"Al": [[9.15, 7.059, 6.521], [5.105, 1.561, 10.076], [9.628, 7.795, 9.522], [9.507, 4.382, 3.209], [0.035, 0.642, 9.167], [6.858, 5.503, 3.522], [5.431, 3.941, 8.068], [1.808, 7.548, 7.596], [9.31, 2.173, 1.339], [0.477, 3.565, 8.489], [1.884, 2.898, 5.165], [9.464, 1.949, 4.446], [6.915, 8.004, 2.217], [1.99, 8.658, 0.209], [1.479, 7.064, 2.284], [5.374, 9.466, 4.466], [7.017, 0.822, 2.761], [5.197, 3.191, 2.03], [4.055, 6.814, 8.859], [4.074, 1.299, 4.118], [2.782, 2.057, 8.013], [0.015, 5.382, 0.765], [2.174, 1.733, 0.602], [2.877, 5.0, 7.149], [8.302, 9.616, 7.441], [7.767, 2.12, 8.677], [2.961, 8.116, 5.099], [7.937, 3.974, 6.116], [4.945, 4.042, 5.14], [2.919, 4.488, 0.337], [6.613, 1.511, 5.942], [8.172, 5.176, 8.558], [6.446, 8.655, 9.596], [6.011, 5.705, 0.439], [1.007, 0.191, 6.283]], "N": [[5.848, 4.937, 2.085], [3.758, 2.761, 0.768], [0.342, 3.504, 4.405], [7.899, 5.788, 6.81], [2.187, 9.072, 6.532], [6.062, 7.498, 0.734], [1.341, 1.928, 9.127], [6.1, 3.359, 6.396], [8.851, 3.521, 8.121], [8.12, 8.693, 8.976]], "O": [[8.84, 1.436, 9.983], [0.733, 1.6, 1.648], [6.528, 5.04, 9.137], [6.958, 0.257, 4.591], [2.547, 6.914, 3.789], [10.099, 6.961, 5.057], [3.019, 7.825, 1.464], [4.951, 2.878, 3.791], [3.623, 3.599, 8.143], [8.983, 6.054, 9.869], [2.438, 6.572, 6.162], [0.209, 5.795, 2.637], [4.268, 5.658, 10.203], [4.815, 0.731, 5.675], [0.595, 8.593, 2.845], [3.178, 4.15, 5.421], [8.584, 1.752, 2.906], [5.406, 8.149, 3.184], [2.983, 8.383, 8.961], [2.64, 0.02, 1.036], [7.195, 0.782, 7.512], [7.834, 6.967, 3.27], [2.461, 6.104, 8.508], [0.07, 7.379, 7.85], [1.157, 4.389, 10.015], [5.37, 8.001, 8.245], [1.243, 4.212, 7.009], [0.479, 9.324, 9.819], [2.01, 1.667, 6.449], [6.122, 2.587, 9.086], [4.697, 5.643, 7.403], [0.14, 0.382, 4.691], [7.827, 9.466, 2.366], [0.79, 7.131, 0.541], [2.618, 5.245, 1.92], [5.532, 5.679, 4.706], [4.756, 8.299, 5.706], [6.35, 1.974, 1.453], [9.887, 0.261, 7.457], [8.049, 4.459, 4.228], [8.281, 2.258, 5.646], [8.253, 8.533, 6.03], [2.468, 1.837, 3.856], [9.261, 3.938, 1.485], [5.16, 0.43, 2.974], [5.525, 10.046, 0.087], [3.218, 9.556, 3.931], [4.007, 0.96, 8.58]], "Sc": [[4.437, 9.274, 1.635], [1.281, 5.587, 4.806], [1.535, 0.161, 3.007], [9.134, 8.528, 3.963], [4.084, 9.573, 7.415], [6.031, 6.812, 6.5], [4.147, 6.329, 2.46]]}}, "run_times": ["melt and quench on the learned potential PET-MAD-S 1.6 (with VASP's single points, to correct its pressure), 6 runs (100 to 102 atoms): 5,392 to 9,258 s each on 4 vCPUs (AMD EPYC).", "r²SCAN+rVV10 relaxation in VASP, 6 runs (100 to 102 atoms): 224 to 802 s each on 16 vCPUs (AMD EPYC, Intel Xeon).", "r²SCAN response to a field in VASP, 4 runs (100 to 102 atoms): 989 to 1,575 s each on 16 vCPUs (AMD EPYC).", "r²SCAN+rVV10 force constants in VASP, 4 runs (100 to 102 atoms): 423 to 850 s each on 16 vCPUs (AMD EPYC, Intel Xeon).", "r²SCAN+rVV10 elastic constants in VASP, 6 runs (100 to 102 atoms): 674 to 1,337 s each on 16 vCPUs (AMD EPYC).", "HSE06 levels in VASP, 4 runs (100 to 102 atoms): 120 to 250 s each on 16 vCPUs (AMD EPYC, Intel Xeon).", "r²SCAN optical spectrum in VASP, 4 runs (100 to 102 atoms): 521 to 801 s each on 16 vCPUs (AMD EPYC)."]}